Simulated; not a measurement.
{"formula": "Ti2Ga", "space_group": "P6_3/mmc", "property": "relaxed structure and ground state", "method": {"name": "r²SCAN+rVV10", "program": "dft", "in_general": "The crystal is relaxed with density functional theory in a plane-wave PAW code, using r²SCAN+rVV10, with spin. That is r²SCAN, a meta-GGA functional, with the nonlocal rVV10 term for dispersion forces. DFT starts from a learned potential's guess (PET-MAD or PET-OMat) where that lies near the starting structure, and from the starting structure too where the guess goes far. A few collinear magnetic orders are tried wherever a moment survives, and the relaxation keeps the starting symmetry unless such an order lowers it. All this is at 0 K, for perfectly ordered crystals, without zero-point energy, spin–orbit coupling or a Hubbard U."}, "caution": "Some of these results are doubtful; see the notes after them.", "values": {"volume_Å3_per_atom": 15.96, "density_g_per_cm3": 5.74, "formation_energy_eV_per_atom": -0.471, "cohesive_energy_eV_per_atom": 4.76, "band_gap_eV": 0.0, "magnetic_order": "ferromagnetic", "net_spin_moment_μB_per_formula_unit": 0.73, "largest_atomic_spin_moment_μB": 1.02}, "structure": {"cell": {"a": 4.506, "c": 5.447}, "sites": [["Ti", "2a", 0, 0, 0], ["Ti", "2c", "1/3", "2/3", 0.25], ["Ga", "2d", "1/3", "2/3", 0.75]], "relaxed_in": "r²SCAN+rVV10", "starting_structure": "a measured one from the Crystallography Open Database", "before_relaxation": {"space_group": "P6_3/mmc", "cell": {"a": 4.51, "c": 5.5}, "sites": [["Ti", "2a", 0, 0, 0], ["Ti", "2c", "1/3", "2/3", 0.25], ["Ga", "2d", "1/3", "2/3", 0.75]]}}, "measured": ["Measured at an unlisted temperature: a = 4.510 Å and c = 5.500 Å (Poroshkovaya Metallurgiya, page 90, 1983; COD 1522382). The relaxed volume is 1.1% smaller."], "notes_on_the_results": {"notes": ["Relaxed Ti₂Ga: space group P6_3/mmc, 6 atoms in the primitive cell, 15.96 Å³ per atom, 5.74 g/cm³", "Neighbours: Ti1 has 8 Ti (2 at 2.72 and 6 at 2.94 Å) and 6 Ga at 2.94 Å. Ti2 has 5 Ga (3 at 2.60 and 2 at 2.72 Å) and 6 Ti at 2.94 Å. Ga has 11 Ti (3 at 2.60, 2 at 2.72 and 6 at 2.94 Å). The shortest Ga–Ga distance is 3.77 Å.", "Formation energy: −0.471 eV per atom, from ω-Ti (space group P6/mmm, lower in r²SCAN+rVV10 than its usual form) and α-Ga (space group Cmce).", "Magnetism: ferromagnetic, with a net moment of 0.73 μB per formula unit (μ₀M = 0.178 T). The moments within atomic spheres, whose radii are about 0.4 of each atom's shortest bond and so grow with it, are Ti1 1.02 and −0.24; Ti2 0.16 μB.", "This is the lowest state found from six collinear starts. On the structure relaxed from parallel spins, rougher runs with fewer k-points give the states these energies in meV per magnetic atom, by the share of Ti1–Ti1 pairs that are opposed: parallel, 0; 1/3 at 4.51 Å, +26; 2/3 at 4.51 Å (0.8 μB on Ti), +40; no moments, +65. With each relaxed and with the full k-points, the best other state of short period lies 31 meV per magnetic atom higher. An order that turns over less often, as with two layers up and two down, or unevenly, as with one spin in four, lies closer to parallel spins, at +19.5 meV per magnetic atom with the full k-points, but isn't counted as the best other state. The atoms that count as magnetic here are 1/4 of the Ti.", "This order shifts atoms by up to 0.05 Å, which is averaged out in the structure above.", "Band gap (r²SCAN+rVV10): none, so it is a metal. The density of states at the Fermi level, averaged over about 0.1 eV, is 0.71 per eV per atom. Its spin polarisation is 24%, in favour of the majority spin."]}, "run_times": {"this_calculation": ["r²SCAN+rVV10 single point, 13 runs (6 atoms): from 4 s (448 k-points, light settings) to 21 s (448 k-points, spin-polarised, light settings) on 4 vCPUs, summing to 2.6 min.", "r²SCAN+rVV10 single point, 7 runs (spin-polarised): from 8 s (12 atoms, 224 k-points, light settings) to 2.5 min (24 atoms, 288 k-points) on 16 vCPUs, summing to 4.1 min.", "r²SCAN+rVV10 relaxation (6 atoms, 448 k-points, 5 steps): 9 s on 4 vCPUs (AMD EPYC).", "r²SCAN+rVV10 relaxation, 3 runs (spin-polarised): from 16 s (6 atoms, 567 k-points, 6 steps) to 55 s (24 atoms, 96 k-points, 5 steps) on 16 vCPUs (AMD EPYC), summing to 89 s.", "r²SCAN+rVV10 single point, 6 runs (spin-polarised): from 13 s (12 atoms, 243 k-points, light settings) to 61 s (6 atoms, 1,152 k-points) on 16 vCPUs (AMD EPYC), summing to 2.9 min.", "r²SCAN+rVV10 relaxation (12 atoms, 648 k-points, spin-polarised, 4 steps): 2.3 min on 16 vCPUs (Intel Xeon).", "r²SCAN+rVV10 single point with band energies (6 atoms, 1,152 k-points, bands at 231 k-points, spin-polarised): 26 s on 16 vCPUs (Intel Xeon).", "Together these used 3.2 vCPU-hours."]}}